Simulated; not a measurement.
{"formula": "ScHfFe2", "space_group": "P4/mmm", "property": "electric field gradients and quadrupole couplings", "method": {"name": "r²SCAN", "program": "dft", "known_error": "In our tests on 74 crystals, none a known magnet or with a U, 83 quadrupole couplings lay typically 10% from the measured ones, but small ones can be far off, and in four salts with nearly degenerate d orbitals Fe's Mössbauer splittings were mostly 1.6 to 3 times too large."}, "notes": ["The gradients are for atoms at rest. Vzz is the tensor's principal value of largest size. A coupling is the size of eQVzz/h, for the isotope's tabulated quadrupole moment Q (Stone, IAEA, INDC(NDS)-0833, 2021).", "Spin–orbit coupling is left out, which can move the gradients at and beside Hf. In our tests it moved some heavy elements' by next to nothing, and Bi's in Bi₂Se₃ by over half.", "The gradients are those of the magnetic state, whose order, uneven filling of the orbitals or slight distortion can give a site a gradient or an asymmetry that the structure's symmetry forbids. Where it makes a site's atoms differ, the largest is given. An NQR line leaves out the hyperfine field of that order, which would split it.", "The remaining notes are on the crystal's structure and ground state.", "r²SCAN puts the magnetic metals Cr, Fe and Co too low in energy beside many of their compounds, so one that has been made can seem unstable, most of all where that element is among its competing phases.", "r²SCAN can give a metal moments that are too large, or that the real one lacks, and can choose the wrong order."], "caution": "Some of these results are doubtful; see the notes after them.", "structure": {"cell": {"a": 3.227, "c": 6.271}, "sites": [["Sc", "1a", 0, 0, 0], ["Hf", "1b", 0, 0, 0.5], ["Fe", "2h", 0.5, 0.5, 0.2687]], "relaxed_in": "r²SCAN", "starting_structure": "a calculated one from the Alexandria database"}, "values": {"sites": {"Sc": {"Vzz_1e21_V_per_m2": 1.55, "asymmetry": 0.78, "Vzz_axis": "at right angles to c (towards a neighbouring Sc)", "isotope": "45Sc", "quadrupole_coupling_size_MHz": 8.25, "highest_NQR_line_MHz": 1.65}, "Hf": {"Vzz_1e21_V_per_m2": -14.2, "asymmetry": 0.48, "isotope": "177Hf", "quadrupole_coupling_size_MHz": 1159, "highest_NQR_line_MHz": 243}, "Fe": {"Vzz_1e21_V_per_m2": -3.58, "asymmetry": 0.89}}}, "ground_state": {"method": "r²SCAN", "program": "dft", "energy_above_hull_meV_per_atom": 197, "magnetic_order": "antiferromagnetic"}, "notes_on_the_results": {"notes": ["At Hf and Fe, a coarser mesh of k-points may change the gradient by up to a quarter, or by 0.04 × 10²¹ V/m² where it is small.", "Where the asymmetry is near 1, Vzz's sign and axis say little.", "The remaining notes are on the crystal's structure and ground state.", "In its magnetic order, a distortion strains the crystal by up to 2.2%, which is averaged out in the structure that is given."]}, "run_times": {"this_property": ["r²SCAN single point with electric field gradients, 2 runs (8 atoms, spin-polarised): 42 s (1,372 k-points) and 64 s (2,916 k-points) on 16 vCPUs (Intel Xeon)."]}}